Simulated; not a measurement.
{"formula": "Fe4As5O13", "space_group": "P-1", "property": "relaxed structure and formation energy", "method": {"name": "r²SCAN+U (U = 2.5 eV on Fe)", "program": "dft", "known_error": "On oxides and halides with a U in our tests, it missed measured formation enthalpies by 0.03 eV per atom and volumes by 1% on average. Its competing phases and elements may have used any of our builds. Put on one zero, their energies agreed within 0.13 meV per atom in nine of ten, but about one magnetic run in fifty ended in another state."}, "notes": ["A learned potential took the relaxation's first steps, and DFT finished it. No distortion of lower symmetry was looked for, except any that an order of spins or orbitals brings, so the crystal may be unstable against one.", "The hull is built from a list of measured and predicted phases of these elements, in the same method. Most of those were relaxed by a learned potential and then loosely by DFT, which in a few left the potential's cell as it was.", "The energies of the metals with a U, and of O₂, F₂ and Cl₂, each have a shift that is fitted to measured formation enthalpies.", "A label such as Fe1 counts that element's sites, in the structure's order.", "The formation energy is relative to Fe's fitted energy, black As (not its usual form) and O₂'s fitted energy.", "Our list of phases has no other structure of this formula, so none was compared.", "In our tests on oxides, the gap in r²SCAN with a U missed measured ones by 0.5 eV on average, and was about as often too wide as too narrow.", "r²SCAN+U can choose the wrong magnetic order, or give one to a crystal that really has none."], "caution": "Some of these results are doubtful; see the notes after them.", "values": {"formation_energy_eV_per_atom": -1.505, "energy_above_hull_meV_per_atom": 0, "band_gap_eV": 1.18, "gap_is_direct": false, "least_direct_gap_eV": 1.19, "density_g_per_cm3": 4.44, "volume_Å3_per_atom": 13.71, "magnetic_order": "ferrimagnetic", "kind_of_order_is_decided_in_this_method": false, "net_moment_μB_per_formula_unit": 4.0, "dimensions_of_bonding": 3, "is_polar": false, "nearest_neighbours_Å": {"As–O": 1.75, "Fe–O": 1.93}, "neighbours": {"Fe1, Fe2 and Fe3": "6 O at 1.93 to 2.11 Å [FeO₆ octahedron, angles 78 to 114°]", "Fe4": "6 O at 1.95 to 2.17 Å [FeO₆ octahedron, uneven bonds, angles 75 to 102°]", "Fe5": "6 O at 1.99 to 2.35 Å [FeO₆ octahedron, uneven bonds, angles 72 to 102°]", "As1, As2, As3, As4 and As5": "3 O at 1.75 to 1.86 Å [AsO₃ trigonal pyramid]", "O1, O3, O4, O5, O6, O7, O8, O11 and O12": "1 As at 1.75 to 1.81 Å and 2 Fe at 1.95 to 2.16 Å", "O2": "2 As at 1.77 and 1.79 Å (137° apart)", "O9": "2 As at 1.82 and 1.86 Å (132° apart) and 1 Fe at 2.23 Å", "O10": "1 As at 1.80 Å and 3 Fe (1 at 2.06, 1 at 2.17 and 1 at 2.27 Å)", "O13": "1 As at 1.77 Å and 2 Fe at 1.93 and 2.35 Å"}, "shortest_distances_of_other_pairs_Å": {"Fe–Fe": 3.08}, "lowest_mixture_of_other_formulas": [{"formula": "As2O3", "space_group": "P2_1/c", "share_of_atoms": 0.341, "formation_energy_eV_per_atom": -1.354, "structure_is_from": "the Materials Project"}, {"formula": "Fe2O3", "space_group": "R-3c", "share_of_atoms": 0.341, "formation_energy_eV_per_atom": -1.703, "structure_is_from": "the Materials Project"}, {"formula": "FeAs2O4", "space_group": "P4_2/mbc", "share_of_atoms": 0.318, "formation_energy_eV_per_atom": -1.424, "structure_is_from": "the Materials Project"}], "energy_above_that_mixture_meV_per_atom": -10}, "measured": ["Measured at an unlisted temperature: a = 8.924 Å, b = 9.103 Å, c = 9.145 Å, α = 94.26°, β = 115.98° and γ = 112.41° (Hawthorne, The Canadian Mineralogist 23, 675, 1985; COD 9004184). The relaxed volume is 2.1% larger. In the measured cell, the relaxed fractional coordinates put every atom within 0.04 Å of its measured place.", "Measured: density 4.3 g/cm³ (schneiderhöhnite, measured specific gravity).", "Measured: volume 13.43 Å³/atom (diffraction)."], "structure": {"cell": {"a": 9.02, "b": 9.176, "c": 9.186, "alpha": 94.14, "beta": 115.94, "gamma": 112.76}, "sites": [["Fe", "1a", 0, 0, 0], ["Fe", "1b", 0, 0, 0.5], ["Fe", "2i", 0.2669, 0.2016, 0.3827], ["Fe", "2i", 0.3494, 0.3835, 0.8035], ["Fe", "2i", 0.4688, 0.218, 0.106], ["As", "2i", 0.1007, 0.7962, 0.3008], ["As", "2i", 0.1609, 0.8379, 0.8317], ["As", "2i", 0.2138, 0.4303, 0.0968], ["As", "2i", 0.2962, 0.5506, 0.5399], ["As", "2i", 0.4681, 0.0964, 0.7383], ["O", "2i", 0.0052, 0.1493, 0.3546], ["O", "2i", 0.0186, 0.3665, 0.8914], ["O", "2i", 0.0936, 0.2059, 0.6855], ["O", "2i", 0.1399, 0.9697, 0.2219], ["O", "2i", 0.1435, 0.2388, 0.1479], ["O", "2i", 0.2186, 0.0207, 0.9709], ["O", "2i", 0.2632, 0.0658, 0.5514], ["O", "2i", 0.2923, 0.5656, 0.7341], ["O", "2i", 0.3658, 0.9177, 0.8006], ["O", "2i", 0.3724, 0.4105, 0.0378], ["O", "2i", 0.376, 0.3964, 0.5818], ["O", "2i", 0.4739, 0.2441, 0.8761], ["O", "2i", 0.4908, 0.2651, 0.3709]], "relaxed_in": "r²SCAN+U (U = 2.5 eV on Fe)", "before_relaxation": {"source": "a measured one from the Crystallography Open Database", "space_group": "P-1", "cell": {"a": 8.924, "b": 9.103, "c": 9.145, "alpha": 94.26, "beta": 115.98, "gamma": 112.41}, "sites": [["Fe", "1a", 0, 0, 0], ["Fe", "1b", 0, 0, 0.5], ["Fe", "2i", 0.2684, 0.2009, 0.3823], ["Fe", "2i", 0.3487, 0.3831, 0.8033], ["Fe", "2i", 0.4692, 0.2192, 0.1055], ["As", "2i", 0.1026, 0.7944, 0.3006], ["As", "2i", 0.1615, 0.8364, 0.8311], ["As", "2i", 0.2134, 0.4324, 0.0977], ["As", "2i", 0.2935, 0.5505, 0.538], ["As", "2i", 0.4707, 0.0954, 0.7385], ["O", "2i", 0.0049, 0.149, 0.3551], ["O", "2i", 0.0169, 0.3688, 0.8932], ["O", "2i", 0.0915, 0.2066, 0.6856], ["O", "2i", 0.1419, 0.9684, 0.2214], ["O", "2i", 0.1439, 0.2395, 0.1485], ["O", "2i", 0.2176, 0.019, 0.9702], ["O", "2i", 0.2639, 0.0641, 0.5508], ["O", "2i", 0.2868, 0.5632, 0.7309], ["O", "2i", 0.3672, 0.9167, 0.7998], ["O", "2i", 0.3727, 0.4127, 0.0383], ["O", "2i", 0.3767, 0.3982, 0.5808], ["O", "2i", 0.4759, 0.2438, 0.8753], ["O", "2i", 0.493, 0.2633, 0.3717]]}}, "notes_on_the_results": {"notes": ["Through their 6 O, Fe1 to Fe3 each share edges with 2 Fe, and corners with 2 Fe (Fe–O–Fe 120 to 126°) and 6 As. Through its 6 O, Fe4 shares edges with 3 Fe and 1 As, and corners with 2 Fe (Fe–O–Fe 123 to 126°) and 4 As. Through its 6 O, Fe5 shares edges with 2 Fe and 1 As, and corners with 2 Fe (Fe–O–Fe 120 to 121°) and 5 As. Through its 3 O, As1 shares corners with 4 Fe and 1 As (As–O–As 137°). Through their 3 O, As2, As3 and As5 each share corners with 5 Fe and 1 As (As–O–As 132 to 137°). Through its 3 O, As4 shares edges with 2 Fe, and corners with 2 Fe.", "The relaxed crystal is itself among the listed phases, one from the Materials Project, and the Materials Project or the COD lists a sample in its space group.", "The magnetic order is undecided, since the lowest states are too close to rank with confidence.", "Occupations of the d shells' natural orbitals, out of 1 for each spin, with U = 2.5 eV on Fe: Fe1, majority 1.00 × 3, 0.99 × 2 and minority 0.27, 0.24, 0.10, 0.08, 0.07; Fe2, majority 1.00 × 3, 0.99 × 2 and minority 0.28, 0.24, 0.10, 0.09, 0.06; Fe3, majority 1.00 × 3, 0.99 × 2 and minority 0.25, 0.23, 0.12, 0.10, 0.07; Fe4, majority 1.00 × 3, 0.99 × 2 and minority 0.26, 0.24, 0.12, 0.08, 0.07. Other sites are left out.", "The electrons with a U may settle in several states, and this is the lowest that a search found in this cell.", "The band gap is indirect, from Γ to the zone-boundary point k = (0.5, 0, −0.5). Both edges of the gap belong to the minority spin. The least direct gap within one spin lies at the zone-boundary point k = (0, 0.5, 0). Here k is in the reciprocal axes of the conventional cell."]}, "run_times": {"relaxation_and_ground_state": ["The learned potential PET-OMat, first guess at the structure, which DFT may not use (44 atoms): 14 s on 4 vCPUs (Intel Xeon).", "r²SCAN+U single point, 64 runs: from 9 s (44 atoms, 12 k-points, spin-polarised, light settings) to 1.9 min (88 atoms, 32 k-points, spin-polarised) on 16 vCPUs, summing to 44 min.", "r²SCAN+U single point (44 atoms, 4×4×4 k-mesh, spin-polarised): 5 s on one H100 GPU.", "r²SCAN+U search for the lowest filling of the orbitals (44 atoms, 8 k-points, spin-polarised, light settings): 3.3 min on 16 vCPUs (AMD EPYC).", "r²SCAN+U search for the lowest filling of the orbitals (44 atoms, 8 k-points, spin-polarised, light settings): 76 s on 4 vCPUs (Intel Xeon 6975P-C).", "r²SCAN+U relaxation, 2 runs (spin-polarised): 81 s (44 atoms, 3×3×3 k-mesh, 7 steps) and 2.3 min (88 atoms, 12 k-points, 6 steps) on 16 vCPUs (AMD EPYC).", "r²SCAN+U relaxation (44 atoms, 3×3×3 k-mesh, spin-polarised, 7 steps): 6 s on one H100 GPU.", "r²SCAN+U single point with band energies, 2 runs (44 atoms, 4×4×4 k-mesh, spin-polarised): 2.1 min (bands at 96 k-points) and 2.7 min (bands at 37 k-points) on 16 vCPUs.", "Together these used 15 vCPU-hours and 11 s of an H100."]}}